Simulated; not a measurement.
{"formula": "LaCeN2", "space_group": "R-3m", "property": "magnetic ground state among collinear orders", "method": {"name": "r²SCAN", "program": "dft", "known_error": "On compounds of Ce, Yb and the actinides in our tests, it told rightly whether a magnet has a net moment or is an antiferromagnet in 29 of 41, and gave moments to 30 of 43 that have no magnetic order."}, "notes": ["The moments are spins alone, and a site's is that within a sphere whose radius is about 0.4 of its atom's shortest bond.", "r²SCAN leaves the 4f electron of trivalent Ce at the Fermi level, which can make an insulator a metal. A partly filled 4f shell has several states in r²SCAN, and a calculation can end in one that is up to 0.1 eV per atom above the lowest.", "r²SCAN can give a metal moments that are too large, or that the real one lacks, and can choose the wrong order.", "The moment on Ce is the spin alone, without the orbital moment, which opposes the spin and is usually larger."], "caution": "Some of these results are doubtful; see the notes after them.", "structure": {"cell": {"a": 3.654, "c": 17.994}, "sites": [["La", "3a", 0, 0, 0], ["Ce", "3b", 0, 0, 0.5], ["N", "6c", 0, 0, 0.2439]], "relaxed_in": "r²SCAN", "starting_structure": "a calculated one from the Materials Project"}, "values": {"magnetic_order": "antiferromagnetic", "kind_of_order_is_decided_in_this_method": false, "net_moment_μB_per_formula_unit": 0.0, "site_moments_μB": {"Ce": [0.47, -0.47]}, "list_of_orders": [{"order": "parallel spins", "energy_meV_per_magnetic_atom": 0}, {"order": "the ground state's order (spins opposed in none of the Ce–Ce pairs at 3.65 Å, none at 6.33 Å and all at 6.36 Å)", "energy_meV_per_magnetic_atom": 0.7}, {"order": "spins opposed in 1/3 of the Ce–Ce pairs at 3.65 Å, 2/3 at 6.33 Å and 1/6 at 6.36 Å", "energy_meV_per_magnetic_atom": 5.9}, {"order": "spins opposed in 2/3 of the Ce–Ce pairs at 3.65 Å, 2/3 at 6.33 Å and half at 6.36 Å", "energy_meV_per_magnetic_atom": 15.7}]}, "ground_state": {"method": "r²SCAN", "program": "dft", "energy_above_hull_meV_per_atom": 0}, "notes_on_the_results": {"notes": ["By their coarse meshes of k-points, the list's energies can be several meV off.", "The magnetic order is undecided, since the lowest states are too close to rank with confidence. One of them has a net moment of 0.6 μB per formula unit, and the values are for another. Spins are parallel out to 6.33 Å, and opposed in all of the Ce–Ce pairs at 6.36 Å and in none at 7.31 Å. The spins form alternating (001) layers, 6.0 Å apart.", "This is the lowest state found from 13 collinear starts. The list's distances and energies, per Ce, are from rougher runs with fewer k-points, on the structure relaxed from parallel spins. With the full k-points, and relaxed only where that promised a gain, this state lies 2.0 meV per Ce below parallel spins. Relaxing this order promised next to no gain, so its structure is the one to which the parallel start relaxed. The list leaves out further states, from +16.6 up."]}}